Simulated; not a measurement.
{"formula": "PbS", "space_group": "Fm-3m", "property": "point defect", "of": {"defect": "Tl on Pb's site"}, "method": {"name": "r²SCAN+rVV10 supercell at one k-point, searched from several starting structures in PBEsol, corrected for its size, and set against HSE06's band edges, with the energies of the states that are stable or nearly so from a larger supercell of 128 atoms", "program": "VASP 6.6.1, with our DFT code for the band edges and the permittivity, and pydefect 0.10.1 for the correction", "known_error": "Twenty-four acceptors' levels were 0.26 eV from measured ones on average, and mostly too deep; formation energies were 0.5 eV off for Schottky and Frenkel pairs, nearly all in halides, and a like calculation of neutral oxygen vacancies was 0.8 eV off; those tests had no larger supercell, with which 21 acceptors' error fell from 0.22 to 0.16 eV."}, "notes": ["Charges from +1 to −1 were calculated, in a supercell of 54 atoms whose images lie 12.6 Å apart. There, at one mean-value k-point, away from Γ, VASP relaxed eight defect structures with PBEsol, and then, with r²SCAN+rVV10, the best at each charge that the defect held. A relaxation stops, often at its first step in the second functional, once it is predicted to gain under 4 meV more in the first or 8 meV in the second, and that gain is counted. One that runs out of steps may have up to 50 meV left. The size correction (after Kumagai and Oba) uses a static permittivity of over 200.", "Spin–orbit coupling is left out, and could move a level in the 6p shell of Tl by half an eV or more, though hardly one in its 6s shell.", "Only the nearest neighbours are listed, so longer bonds may be left out.", "The remaining notes are on the crystal's structure and ground state.", "The ground state's two gaps alone don't show whether spin–orbit coupling has inverted the bands.", "Without spin–orbit coupling, the gap in r²SCAN+rVV10 of a compound of Pb, Bi or Po can be far wider than the real one, as it is in PbTe and Bi₂Te₃.", "With spin–orbit coupling a gap in r²SCAN+rVV10 is usually too narrow, unless the bands are inverted, so it needn't be nearer the real one than the gap without."], "caution": "Some of these results are doubtful; see the notes after them.", "structure": {"cell": {"a": 5.941}, "sites": [["Pb", "4a", 0, 0, 0], ["S", "4b", 0.5, 0.5, 0.5]], "relaxed_in": "r²SCAN+rVV10", "starting_structure": "a measured one from the Crystallography Open Database"}, "values": {"host_band_gap_eV": 0.81, "stable_charges": [0, -1], "transition_levels": [{"charges": "0/-1", "above_valence_band_eV": 0.0, "below_conduction_band_eV": 0.8, "kind": "shallow acceptor"}], "formation_energy_with_fermi_level_at_valence_band_top_eV": {"0": 0.17, "-1": 0.17}, "formation_energy_with_fermi_level_in_mid_gap_eV": -0.23, "growth_for_these_energies": {"favours_the_defect": "most", "chemical_potentials_from_elements_at_0_K_eV": {"Tl": -0.63, "Pb": -1.31}, "in_equilibrium_with": ["solid TlS from the Materials Project"]}}, "ground_state": {"method": "r²SCAN+rVV10", "program": "our DFT code", "energy_above_hull_meV_per_atom": 0, "magnetic_order": "none"}, "notes_on_the_results": {"notes": ["Aligned by the mean electrostatic potential, HSE06's valence-band top lies 0.16 eV below r²SCAN+rVV10's, and its conduction-band bottom 0.06 eV above r²SCAN+rVV10's, whose gap is 0.59 eV with the supercell's settings. These values leave out spin–orbit coupling, which narrows the ground state's gap by 0.48 eV. Unless it is said below, a deep level stays put while those edges move, so its depth changes by that edge's shift.", "With r²SCAN+rVV10, VASP also relaxed the states that are stable or nearly so in a larger supercell, of 128 atoms whose images lie 16.8 Å apart, and corrected them likewise. That changed their energies by −0.02 eV at −1. The results include those changes, while the structures and any other state's energy are the first cell's. Counting from the valence-band top, the first cell alone gave (0/−1) shallow, under 0.01 eV from the valence-band top by a hydrogen-like model.", "The level (0/−1) is shallow: no deeper state of its hole was found by a search that began in PBEsol, and a hydrogen-like model with a calculated band mass of 0.16 free-electron masses binds it by under 0.01 eV.", "At a charge of −1, it has 6 S at 3.10 Å, where Pb had 6 S at 2.97 Å.", "With the Fermi level at the valence-band top, the formation energy is 1.54 eV at a charge of +1. By these runs that charge is never stable, and in a larger cell the defect may not keep it.", "With the Fermi level less than 0.63 eV below the conduction-band bottom its energy is below zero, so it would form until it had pushed the Fermi level back."]}, "run_times": {"this_property": ["Our DFT code, r²SCAN single point, 2 runs (2 atoms): 3 s (6×6×6 k-mesh) and 3 s (9×9×9 k-mesh) on 4 vCPUs.", "Our DFT code, r²SCAN single point with band energies, 3 runs (2 atoms): from 2 s (432 k-points, bands at 12 k-points) to 4 s (7×7×7 k-mesh, bands at 4 k-points) on 4 vCPUs (AMD EPYC), summing to 10 s.", "Our DFT code, HSE06 single point with band energies (2 atoms, 7×7×7 k-mesh, bands at 1 k-point): 10 s on 16 vCPUs (AMD EPYC).", "Our DFT code, r²SCAN DFPT Γ-point phonons, permittivity and Born charges with their ground state (2 atoms, 9×9×9 k-mesh, 9×9×9 k-mesh for the density and further k-points of its own for the field's response): 24 s on 4 vCPUs (AMD EPYC).", "Our DFT code, r²SCAN DFPT Γ-point phonons with their ground state (2 atoms, 14×14×14 k-mesh): 8 s on 16 vCPUs (AMD EPYC).", "pydefect, finite-size charge corrections, 9 runs: 1 to 2 s each on 4 vCPUs (AMD EPYC), summing to 15 s.", "Its runs, timed or not, include those on the perfect crystal, and any on an element, but not those behind its hull of competing phases."]}}